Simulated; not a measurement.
{"film": "amorphous In–Ga–Zn oxide (In:Ga:Zn = 2:2:1)", "defect": "one added H", "series": "Added H atoms in amorphous In–Ga–Zn oxide (In:Ga:Zn = 2:2:1), from site to site", "method": "Plane-wave PAW DFT in our DFT code, at the one k-point (¼, ¼, ¼) and at the film's own fixed lattice. r²SCAN found the structures, with the middle of a smooth cutoff at 330 eV in the searches and then at 540 eV. HSE06, DD-PBE0 and HISS are single points at those structures, at 510 eV. DD-PBE0 has 1/ε∞ = 0.278 of exact exchange, by the film's calculated ε∞, and HISS is a double range-separated hybrid. An even number of electrons was relaxed without spin, and then tested for a lower magnetic state in r²SCAN, but in the hybrids only at saddles with a narrow gap. \"HSE06, relaxed\" is no single point, but has each structure converged again in HSE06. At each charge DFT relaxed starting structures about the site, and for a full shell that stayed there a learned potential proposed more. The lowest form at the site was taken, which needn't be the lowest in the cell. Where hops were searched, it then settled, step by step, into any lower minimum that it reaches with its electrons kept, either over less than 0.2 eV or, if that minimum is no hop away, by a way no higher than its lowest hop. Values are for the settled form unless they say otherwise. H was searched throughout one sphere, of radius 3.5 Å about an O, so its forms lie at different places. At +1 it's a hydroxyl. At −1 it was searched as H⁻ on metal, and separately as a hydroxyl beside two electrons that metals trap within 4.2 Å of the H, and a level takes the lower of those in each method unless it says otherwise. That second search mostly began by drawing two metals together as the O between them made way. It had no learned potential, hops or settling, so how fast its form arises is unknown, and charge 0 wasn't started from it. A formation energy has the Fermi level at the conduction edge, counts O from ½O₂ and H from ½H₂ at rest, and has Kumagai and Oba's correction for a charge's images. A level (q/q′) is the Fermi level at which those charges tie. Levels are counted from the same method's conduction edge in the perfect cell, with its atoms at rest, so a negative one is in the gap and a positive one in the band. That edge is at Γ, from a 2×2×2 mesh. Electrons that spread over more than a quarter of the atoms are the band's, and give no value. Atoms' shares and charges, lengths and harmonic wavenumbers are r²SCAN's. A free energy adds the ideal gas and three modes for each atom that comes or goes, and no other change in the film's vibrations or edges. To see whether the glass itself had relaxed, each full shell's form was undone, with any missing O put back in the best of up to 25 holes. A form one hop away wasn't, and may include such a gain. It's the end of one of the lowest few hops, and others may end lower. In, Ga and Zn count as bonded to O within 2.65, 2.35 and 2.5 Å, and to H within 2.45, 2.2 and 2.25. A bond to O is broken or made if it passes that by 0.15 Å on both sides. Coordinates are in Å from the O, the vacant site, the H or the middle of two H.", "film's_making": "The film is modelled by 8 cubic, periodic and stoichiometric cells of 168 atoms, with no surface and no hydrogen of their own. A learned potential cooled each from a melt, at 10 K/ps from 1,900 to 700 K, at no pressure. r²SCAN relaxed the cells to zero pressure, though a cube keeps a shear stress of about 1 GPa, and aged them: it put a vacancy (neutral, and +2) or a proton at each O, or a hydride beside each metal atom, relaxed, undid that and relaxed again, and kept any form that was over 0.04 eV lower with no O–O or metal–metal bond. A wider search can still find lower ones. A sputtered or ALD film isn't made so, and its structure may differ.", "known_errors": "At 34 sites r²SCAN's search was repeated with twice the effort and another seed. Of their 60 forms, 49 kept their energy within 0.05 eV. Seven came out lower, by up to 0.4 eV (about 30% of r²SCAN's gap), and four higher, by up to 0.75. Forms in five compositions were relaxed again in cells eight times as large, in r²SCAN at the lower cutoff and with no new search. Some bare vacancies then gave their electrons to the band, and fell by 0.4 to 1.5 eV (30% of r²SCAN's gap or more), so the small cell can hold forms that a film wouldn't. They were all three neutral ones whose filled level lay within 0.3 eV of the conduction edge, three of 13 from there to 0.7, and seven of nine at +1 within 0.6, but none of 13 deeper forms. With electrons kept at the defect, 39 levels moved by 0.05 eV (root mean square; 4% of that gap), and 81 formation energies by 0.06, but 20 others, in which more than five atoms move over 0.5 Å, by 0.18 (15%). At the same structures, 16 r²SCAN levels differed in VASP by 0.04 eV, and 40 formation energies by 0.07 (root mean squares; 3 and 5% of the gap). From each method's conduction edge, 29 levels lay on average 0.57 eV higher in r²SCAN than in the RPA with G₀W₀'s edge, and 0.40 higher in HSE06 (19 and 14% of G₀W₀'s gap). DD-PBE0's and HISS's differed from the RPA's by 2 and 5% of it (root mean squares), though their gaps are 17% wider. Those tests were made before the hydroxyl was searched at −1. With about twice the starts its energy stayed within 0.05 eV at 17 of 24 sites, fell at six, by up to 0.3 eV (about 25% of r²SCAN's gap), and rose at one, by 0.4. A site then also starts from the whole cell's other minima, which lowered about one in eight, by a median of 0.3 eV and up to 1.2. Others may be missed by as much. In cells eight times as large, 20 forms with two electrons trapped beside one H were relaxed again too. Five of the nine whose filled level lay over r²SCAN's conduction edge or within 0.3 eV of it gave them to the band, but none of 11 deeper ones. With their electrons kept, their levels moved by 0.05 eV (root mean square; 3% of r²SCAN's gap). With the hydroxyl, 13 r²SCAN levels differed in VASP by 0.02 eV (2% of the gap), and 11 lay on average 0.57 eV over the RPA's, HSE06's 0.36 over, DD-PBE0's 0.04 under and HISS's 0.06 over (19, 12, 1 and 2% of G₀W₀'s gap). The correction for images puts its whole charge at the H, which by a model of two point charges lowers its level by about 0.02 eV.", "lab_check": "We found no measured thermodynamic level or formation energy of this defect in an amorphous film, so those and their trends with composition are unchecked. r²SCAN and HSE06 make H a shallow donor in crystalline ZnO, In₂O₃ and β-Ga₂O₃, as H or muonium is observed to be, while DD-PBE0 and HISS put its (+1/−1) level 0.3 eV under β-Ga₂O₃'s conduction edge. In dense amorphous InGaZnO₄ each method makes the lowest H⁺ stabler than the lowest H⁻ up to the conduction edge, in all eight cells, and in HSE06 no neutral atom was stable at any of 58 sites, as measured carriers and muons imply. A hydroxyl beside two trapped electrons, which was searched after that check, is stabler than the cell's lowest H⁺ at the edge in one of them in DD-PBE0 and HISS, and in none in r²SCAN or HSE06. With no bar set, H⁻'s filled level there (at the 50 or so sites where it stood out from the valence band) was on average 27% shallower in HSE06 than a measured state that grows with H but may be OH's, and 3 to 6% deeper in HISS and DD-PBE0. Five of hydrogen's harmonic wavenumbers in crystalline ZnO and In₂O₃ were 5.3% from measured ones in r²SCAN (root mean square, with the stretches' anharmonicity taken out), which just misses our bar of 5%. HSE06's gap of amorphous InGaZnO₄ is 21% under measured ones, and DD-PBE0's and HISS's are 8 to 9% over.", "cell": {"atoms": "In28 Ga28 Zn14 O98", "side_Å": 13.03, "film's_density_g/cm³": 5.88}, "site": "cell 6, site 107, an O that was chosen at random, apart from its cell's others", "cell's_gap_eV": {"r²SCAN": 1.48, "HSE06": 2.6, "DD-PBE0": 3.57, "HISS": 3.51, "HSE06, relaxed": 2.67}, "calculated_static_permittivity_in_the_correction": 12.5, "charges": [{"charge": "+1", "starting_structures": "59, of which 7 went to another place or bonding", "hydrogen_is": "a hydroxyl", "hydrogen": [{"nearest_O_Å": 0.997, "next_O_Å": 1.73, "between_those_O_Å": 2.69, "nearest_O's_metals": "Ga at 1.87 Å (4 O), Ga at 2.05 Å (5 O)", "Bader_charge_e": 0.6}], "from_the_chosen_site_Å": 3.34, "film's_change": {"furthest_move": "Zn by 0.49 Å", "bonds_broken": "1 In–O and 1 Zn–O"}, "H's_wavenumbers_cm⁻¹": [3120, 1182, 950], "of_which_the_images'_correction_in_r²SCAN_eV": 0.11, "a_lower_form_one_hop_away": {"hop": "the proton moves to another O", "barrier_in_r²SCAN_eV": 0.49}, "to_add_for_a_free_energy_eV": {"for its H, against 0.05 bar of H₂": {"100 °C": 0.44}}}, {"charge": "0", "searched_without": "any start from the hydroxyl beside trapped electrons, which with one electron may be a form too, and the lowest", "starting_structures": "2, of which 1 trapped their charge elsewhere in the film and 1 gave electrons to the conduction band", "no_form": "r²SCAN found none here, and the hybrids weren't tried."}, {"charge": "−1", "starting_structures": "45, of which 10 went to another place or bonding and 10 gave electrons to the conduction band", "hydrogen_is": "H on metal", "hydrogen": [{"nearest_O_Å": 2.396, "its_metals": "Ga at 1.75 Å (4 O), Zn at 1.85 Å (4 O), In at 2.04 Å (5 O)", "Bader_charge_e": -0.48}], "from_the_chosen_site_Å": 2.74, "film's_change": {"furthest_move": "O by 1.28 Å", "move_over_0.5_Å": "1 O", "bonds_broken": "1 Zn–O", "bonds_made": "1 In–O"}, "H's_wavenumbers_cm⁻¹": [1342, 1178, 825], "highest_filled_Kohn–Sham_level_with_over_8%_on_H,_where_near_or_over_the_valence_edge_eV": {"HISS": -3.17}, "of_which_the_images'_correction_in_r²SCAN_eV": 0.1, "a_lower_form_one_hop_away": {"hop": "H moves among the metals", "barrier_in_r²SCAN_eV": 0.73}, "to_add_for_a_free_energy_eV": {"for its H, against 0.05 bar of H₂": {"100 °C": 0.32, "250 °C": 0.45}}}, {"charge": "−1", "starting_structures": "96, of which 49 gave electrons to the conduction band, 4 trapped their charge elsewhere in the film and 5 went to another place or bonding. The structure given was relaxed from a minimum of another search in this cell", "hydrogen_is": "a hydroxyl", "hydrogen": [{"nearest_O_Å": 1.002, "next_O_Å": 1.55, "between_those_O_Å": 2.55, "nearest_O's_metals": "Ga at 1.83 Å (4 O), In at 2.29 Å (6 O)", "Bader_charge_e": 0.62}], "trapped_electrons": {"of_the_highest_filled_level": "Ga with 3 O has 24% (and gains 0.75 e), Zn with 3 O has 21% (and gains 0.43 e)", "closest_of_those_metals": "Ga–Zn at 2.39 Å, against 3.03 in the perfect film"}, "from_the_chosen_site_Å": 3.2, "film's_change": {"furthest_move": "O by 1.67 Å", "move_over_0.5_Å": "6 O, 2 In, 2 Zn and 2 Ga", "bonds_broken": "2 In–O, 1 Ga–O and 6 Zn–O", "bonds_made": "3 In–O, 1 Ga–O and 2 Zn–O"}, "atoms_within_3.5_Å_xyz": "H 0.00 0.00 0.00; O 0.67 -0.74 -0.07; O -0.90 1.26 0.09; Ga 2.02 -0.36 1.11; In -0.10 1.92 -1.81; In -2.62 -0.06 0.46; O -2.18 -1.62 -0.86; O 1.83 2.17 -0.89; O 1.95 1.41 1.89; In 1.33 -2.14 -1.75; Ga -1.41 2.37 1.59; O -2.37 0.85 2.28; O 2.44 -0.43 -2.37", "H's_wavenumbers_cm⁻¹": [2930, 1187, 972], "trapped_electrons'_Kohn–Sham_level_eV": {"r²SCAN": -0.48, "HSE06": -1.09, "DD-PBE0": -1.96, "HISS": -1.62, "HSE06, relaxed": -1.17}, "of_which_the_images'_correction_in_r²SCAN_eV": 0.1, "relaxed_at_+1,_in_r²SCAN_at_the_lower_cutoff": {"over_the_form_given_at_+1_eV": 2.03, "film's_furthest_atom_from_its_first_place_Å": 1.7}}], "level_(+1/−1)_from_the_conduction_edge_eV": {"r²SCAN": 0.84, "DD-PBE0": 0.38, "HISS": 0.54, "HSE06, relaxed": 0.71}, "that_level_with_each_form_at_−1_eV": {"searched as H⁻ on metal": {"r²SCAN": 1.18, "HSE06": 1.08, "DD-PBE0": 0.7, "HISS": 0.88, "HSE06, relaxed": 1.04}, "searched as a hydroxyl beside two trapped electrons": {"r²SCAN": 0.84, "DD-PBE0": 0.38, "HISS": 0.54, "HSE06, relaxed": 0.71}}, "that_level_with_the_lower_forms_one_hop_away_eV": {"r²SCAN": 0.95, "HSE06": 0.79, "DD-PBE0": 0.4, "HISS": 0.42}, "stable_charge_at_the_conduction_edge,_before_any_hop": {"r²SCAN": "+1", "HSE06": "+1", "DD-PBE0": "+1", "HISS": "+1", "HSE06, relaxed": "+1"}, "those_methods_agree_on_it": true, "notes": ["In the second form at −1, the film doesn't go back once the defect is undone, but in r²SCAN stays 1.24 eV over where it began.", "The second search at −1 passed over 1 of its lowest minima, as undoing such a one left the glass itself lower."], "note_on_the_runs": "A run of rough relaxations has up to four, with the time of all and the steps of the longest.", "run_times": ["rough r²SCAN relaxations of a search, in our DFT code, 32 runs (168 to 169 atoms): 37 to 640 s each on 8 vCPUs (AMD EPYC).", "relaxations with a learned potential, and not DFT, 2 runs (169 atoms): 6 s each on one shared H100.", "r²SCAN relaxation and single point, in our DFT code, 5 runs (168 to 169 atoms): 181 to 297 s each on 8 vCPUs (AMD EPYC).", "single points in HSE06, DD-PBE0, HISS, with the search for lower states, in our DFT code, 3 runs (168 to 169 atoms): 38 to 43 s each on one H200.", "HSE06 relaxation and single point, in our DFT code, 3 runs (168 to 169 atoms): 22 to 28 s each on one H200.", "r²SCAN force constants by finite differences, in our DFT code, 3 runs (169 atoms): 269 to 498 s each on 8 vCPUs (AMD EPYC).", "the molecule H₂ in each method, in our DFT code (2 atoms): 50 s on one H200.", "rough r²SCAN relaxations of a search, in our DFT code, 28 runs (168 to 169 atoms): 110 to 2,259 s each on 4 vCPUs (AMD EPYC, Intel Xeon).", "single points in HSE06, DD-PBE0, HISS, with the search for lower states, in our DFT code (169 atoms): 60 s on one H100.", "HSE06 relaxation and single point, in our DFT code (169 atoms): 27 s on one H100.", "single points in r²SCAN, HSE06, DD-PBE0, HISS, with the search for lower states, in our DFT code (168 atoms): 126 s on one H200.", "single points in HSE06, with the search for lower states, in our DFT code (168 atoms): 36 s on one H200."]}